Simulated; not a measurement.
{"formula": "C12H8Cl2N4Pd", "space_group": "P2_1/c", "property": "Bader charges", "method": {"name": "r²SCAN+rVV10, with Bader's analysis of the density", "program": "our DFT code", "known_error": "In our tests on over 100 crystals, our DFT code's and VASP's mean charges of an element differed by 0.01 e in the median, and by about 0.3 e at most, in perchlorates, where our DFT code's match a calculation with all the electrons."}, "notes": ["Sites are numbered by element in the order of the structure's list, and are given only where an element's atoms differ by 0.05 e or more.", "A Bader charge is not an oxidation state: in a salt it's usually smaller, and in an alloy it also counts how the atoms share the space.", "Our own script averages the atoms' charges, and gives any maximum of the density on a bond between two like atoms of a non-metal or metalloid to those atoms."], "caution": "The crystal's structure or ground state is in some doubt; see the notes after the results.", "values": {"mean_charges_e": {"Pd": 0.79, "C": 0.35, "N": -1.25, "H": 0.14, "Cl": -0.57}, "charges_of_unlike_sites_e": {"C1": 0.02, "C2": 0.51, "C3": 0.08, "C4": 0.95, "C5": 0.53, "C6": 0.02}, "mean_basin_volumes_Å3": {"Pd": 17.1, "C": 10.2, "N": 17.6, "H": 5.6, "Cl": 28.9}}, "structure": {"cell": {"a": 3.78, "b": 25.669, "c": 7.373, "beta": 108.25}, "sites": [["Pd", "2a", 0, 0, 0], ["C", "4e", 0.0552, 0.1566, 0.8273], ["C", "4e", 0.1062, 0.1099, 0.925], ["C", "4e", 0.2037, 0.6584, 0.8557], ["C", "4e", 0.2692, 0.7052, 0.9645], ["C", "4e", 0.3337, 0.5682, 0.8262], ["C", "4e", 0.4004, 0.6135, 0.9335], ["N", "4e", 0.0854, 0.5668, 0.6506], ["N", "4e", 0.3289, 0.7423, 0.058], ["H", "4e", 0.2147, 0.1907, 0.8907], ["H", "4e", 0.3066, 0.1055, 0.0657], ["H", "4e", 0.3959, 0.1127, 0.4257], ["H", "4e", 0.4828, 0.5326, 0.8792], ["Cl", "4e", 0.1198, 0.5428, 0.2485]], "relaxed_in": "r²SCAN+rVV10", "starting_structure": "a measured one from the Crystallography Open Database"}, "ground_state": {"method": "r²SCAN+rVV10", "program": "our DFT code", "energy_above_hull_meV_per_atom": 314, "magnetic_order": "none"}, "notes_on_the_results": {"notes": ["The basins leave out 8% of the cell, where the density is under 0.001 electrons per bohr³.", "The remaining notes are on the crystal's structure and ground state.", "In our tests on crystals of molecules, so narrow a gap in r²SCAN+rVV10 was typically 25 to 40% narrower than HSE06's."]}, "run_times": {"this_property": ["Our DFT code, r²SCAN+rVV10 single point with Bader charges (54 atoms, 60 k-points): 58 s on 16 vCPUs (Intel Xeon)."]}}